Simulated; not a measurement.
{"fragment": "W(CH3)", "formula": "WCH3", "face": "tetragonal WSi₂(112)", "about": "Part of a network of reactions for the thermal atomic layer deposition of WSi2 on itself. The slab was cut from the crystal at rev-vdW-DF2's lattice (a = 3.226, c = 7.858 Å), and is 8.4 Å thick, with its lowest 57% of atoms held and Si outermost. In rev-vdW-DF2 it had the lowest surface energy of 19 endings of 9 low-index faces that aren't polar, each in its smallest cell, at chemical potentials midway between those of the film's equilibria with its two neighbouring solids. In rev-vdW-DF2's tests of this slab with Cl, CO and an adatom, a finer k-mesh than the energies' moved an energy of adsorption by up to 0.005 eV (0.3%), a wider cell (where the site was the same) by 0.04 eV (2.4%), and more held layers by 0.09 eV (5.5%), where the percentages are of those energies' mean size. Its outer atoms shift off their symmetric places, in patterns that lie within 0.02 eV a cell of one another. The film is taken to be this form of the crystal, though it may grow in another, or be amorphous.", "method": "Plane-wave PAW DFT. rev-vdW-DF2 made the structures and vibrations, from starts that learned potentials proposed, and r²SCAN+rVV10, optB88-vdW and RPBE are single points on those structures. optB88-vdW is close kin to rev-vdW-DF2, so their agreement shows little, and RPBE has no dispersion, so it binds large fragments too weakly. A star marks what is adsorbed. Each fragment is alone in its cell on a clean face, where a film that grows is crowded and rough. Energies are electronic, with no zero-point energy unless they say so. The slab is W24Si60, with its lowest 48 atoms held, in a cell of 1.24 nm² by 25 Å, with a dipole correction. Its k-mesh is 2×2 shifted for structures and 3×3 for energies, which are extrapolated from a Gaussian smearing of 0.2 eV. Each energy had a search for lower electronic states. rev-vdW-DF2's also tested for a magnet, and the other methods have spin only where it found one. Free molecules and solids were relaxed in rev-vdW-DF2 too, in cells and meshes of their own, and each method has one cutoff for them and the slab. Atoms count as bonded within 1.22 times the sum of their covalent radii plus 0.1 Å, and hollows of different stacking aren't told apart. Wavenumbers are with the slab held still, so by the reduced mass the stretch of a bond to one of its atoms is too low, by up to about half where that atom is much the lighter.", "search": "The learned potential PET-MAD relaxed 40 starts, which were made by docking it at random sites. It then tried 16 changes to the lowest. Another learned potential relaxed 96 more starts. DFT relaxed 3 of the proposed structures.", "known_errors": ["Against 9 binding energies of H, O and small molecules on Ru, Rh and Ir, derived from measurements, the mean absolute error was 0.33 eV (29% of the mean size) in rev-vdW-DF2, 0.49 (43%) in r²SCAN+rVV10, 0.33 (29%) in optB88-vdW and 0.29 (25%) in RPBE. In rev-vdW-DF2, all of them were too strong. RPBE's error is mostly that of NH₃ and two alkanes, which it binds too weakly or not at all. In rev-vdW-DF2, 7 differences between them of over 0.2 eV (0.61 on average) were 25% off, and 100% had the right sign. So rev-vdW-DF2 missed our pass mark (0.2 eV and 25%, with differences under 50% off and 85% right in sign). Trends between faces are barely tested. No measured case had a halogen, a precursor or a large ligand, or was on Mo or a compound.", "In all 26 whole reactions that were checked against tabulated enthalpies (of metal halides, carbonyls and RuO₄), all four methods put the way from the gaseous precursor to the film too far uphill, by a mean 1.6 to 1.9 eV a molecule (47% to 57% of the mean size). Their spread doesn't show this error, and how it's shared among the steps is unknown.", "A random 75 early fragments were searched again, about three times as hard and from another seed. In rev-vdW-DF2 that found a state over 0.1 eV lower (3% of a mean formation energy) in 6 of them, by at most 0.8 eV. The larger ones among them had had about 50 to 65 starts on PET-MAD, where later ones have 112."], "first_starts_that_became_something_else_on_PET-MAD": {"W* + CH3*": 1}, "formation_energy_eV": {"reaction": "W(solid) + CH4(g) → W(CH3)* + 0.5 H2(g)", "rev-vdW-DF2": 0.99, "r²SCAN+rVV10": 0.96, "optB88-vdW": 0.95, "RPBE": 1.05, "range": "0.10 eV, 10% of their mean size (0.04 eV without RPBE)", "signs": "agree"}, "in_rev-vdW-DF2": {"bonded": "W to 5 Si and 2 W", "bonds_to_the_slab_Å": {"W1–Si(s)": [2.49, 2.5, 2.5, 2.58, 2.61], "W1–W(s)": [3.23, 3.23]}, "own_bonds_Å": {"W1–C2": 2.12, "C2–H3": 1.1, "C2–H4": 1.11, "C2–H5": 1.11}, "bader_charge_e": 0.09, "bader_charges_e": {"W1": 0.49, "C2": -0.45, "H3": 0.03, "H4": 0.01, "H5": 0.01}, "work_function_eV": {"clean": 4.63, "with_it": 4.5}, "d_band_centre_of_the_bonded_atoms_when_clean_eV": -0.31, "largest_move_of_a_slab_atom_Å": 0.31, "wavenumbers_cm-1": "72 79 119 132 142 160 431 450 528 1119 1343 1356 2886 2948 3003", "poses_and_their_eV_above_it_on_the_structures_mesh": [["W to 5 Si and 2 W", 0.0], ["W to 5 Si and 2 W; C to 1 Si", 0.29]], "structure_Å": "W1 0.00 0.00 0.76; C2 -0.17 -0.18 2.87; H3 -0.91 -0.90 3.26; H4 -0.43 0.82 3.26; H5 0.82 -0.46 3.26; Si(s) 0.02 0.03 -1.85; W(s) -0.76 2.46 -1.19; W(s) 2.47 -0.75 -1.19; Si(s) 1.60 1.59 -0.31; Si(s) -1.58 -1.59 -0.51; Si(s) -2.26 0.81 0.06; Si(s) 0.82 -2.26 0.06"}, "run_times": ["a search for a fragment's poses with the learned potential PET-MAD (89 atoms): 233 s on 16 vCPUs (AMD EPYC).", "relaxations with a learned potential, and not DFT (89 atoms): 18 s on one shared H100.", "rev-vdW-DF2 relaxation of a slab, 4 runs (84 to 89 atoms): 26 to 150 s each on 16 vCPUs (AMD EPYC).", "rev-vdW-DF2 single point on a slab, with a search for lower electronic states, 3 runs (84 to 89 atoms): 16 to 222 s each on 16 vCPUs (AMD EPYC).", "r²SCAN+rVV10 single point on a slab, with a search for lower electronic states, 2 runs (84 to 89 atoms): 82 to 156 s each on 16 vCPUs (AMD EPYC).", "optB88-vdW single point on a slab, with a search for lower electronic states, 2 runs (84 to 89 atoms): 29 to 39 s each on 16 vCPUs (AMD EPYC).", "RPBE single point on a slab, with a search for lower electronic states, 2 runs (84 to 89 atoms): 19 to 42 s each on 16 vCPUs (AMD EPYC).", "rev-vdW-DF2 force constants of an adsorbate by finite differences in the DFT code (89 atoms): 448 s on 16 vCPUs (AMD EPYC)."]}